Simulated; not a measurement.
{"formula": "BaCoZnP", "space_group": "P4/nmm", "property": "electric field gradients and quadrupole couplings", "method": {"name": "r²SCAN+rVV10", "program": "dft", "known_error": "In our tests on 74 crystals, none a known magnet or with a U, 83 quadrupole couplings lay typically 10% from the measured ones, but small ones can be far off, and in four salts with nearly degenerate d orbitals Fe's Mössbauer splittings were mostly 1.6 to 3 times too large."}, "notes": ["The gradients are for atoms at rest. Vzz is the tensor's principal value of largest size. A coupling is the size of eQVzz/h, for the isotope's tabulated quadrupole moment Q (Stone, IAEA, INDC(NDS)-0833, 2021).", "The gradients are those of the magnetic state, whose order, uneven filling of the orbitals or slight distortion can give a site a gradient or an asymmetry that the structure's symmetry forbids. Where it makes a site's atoms differ, the largest is given. An NQR line leaves out the hyperfine field of that order, which would split it.", "The remaining notes are on the crystal's structure and ground state.", "r²SCAN puts the magnetic metals Cr, Fe and Co too low in energy beside many of their compounds, so one that has been made can seem unstable, most of all where that element is among its competing phases.", "r²SCAN+rVV10 can give a metal moments that are too large, or that the real one lacks, and can choose the wrong order."], "caution": "Some of these results are doubtful; see the notes after them.", "structure": {"origin_choice": 2, "cell": {"a": 3.781, "c": 11.997}, "sites": [["Ba", "2c", 0.25, 0.25, 0.2416], ["Co", "2a", 0.75, 0.25, 0], ["Zn", "2b", 0.75, 0.25, 0.5], ["P", "2c", 0.25, 0.25, 0.9061]], "relaxed_in": "r²SCAN+rVV10", "starting_structure": "a calculated one from the Alexandria database"}, "values": {"sites": {"Ba": {"Vzz_1e21_V_per_m2": -15.9, "asymmetry": 0.0, "isotope": "137Ba", "quadrupole_coupling_size_MHz": 90.8, "highest_NQR_line_MHz": 45.4}, "Co": {"Vzz_1e21_V_per_m2": -1.75, "asymmetry": 0.0, "Vzz_axis": "along c", "isotope": "59Co", "quadrupole_coupling_size_MHz": 17.7, "highest_NQR_line_MHz": 3.8}, "Zn": {"Vzz_1e21_V_per_m2": 2.51, "asymmetry": 0.0, "isotope": "67Zn", "quadrupole_coupling_size_MHz": 7.42, "highest_NQR_line_MHz": 2.23}, "P": {"Vzz_1e21_V_per_m2": -0.07, "asymmetry": 0.0}}}, "ground_state": {"method": "r²SCAN+rVV10", "program": "dft", "energy_above_hull_meV_per_atom": 142, "magnetic_order": "ferromagnetic", "kind_of_order_is_decided_in_this_method": false}, "notes_on_the_results": {"notes": ["By Löwdin's projections, Co's d orbitals hold 7.98 electrons, and dxy + dx²−y² − (dxz + dyz)/2 − dz² is −0.19, with z along the axis of Vzz. These counts move charge from anions to cations, so they compare only between sites with like neighbours, and to about 0.03 electron. A positive imbalance makes Vzz more positive, but uneven p orbitals, which aren't counted, often outweigh it.", "At Ba, Zn and P, a coarser mesh of k-points may change the gradient by up to a quarter, or by 0.04 × 10²¹ V/m² where it is small.", "The remaining notes are on the crystal's structure and ground state.", "The magnetic order is undecided, since the lowest states are too close to rank with confidence."]}, "run_times": {"this_property": ["r²SCAN+rVV10 single point with electric field gradients, 2 runs (8 atoms, spin-polarised): 30 s (1,152 k-points) and 39 s (2,250 k-points) on 16 vCPUs (AMD EPYC).", "r²SCAN+rVV10 single point (8 atoms, 676 k-points, spin-polarised): 22 s on 16 vCPUs (AMD EPYC).", "Together these used 24 vCPU-minutes."]}}